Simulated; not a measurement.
{"formula": "FeRh6Al", "space_group": "C2/m", "property": "magnetocrystalline anisotropy and orbital moments", "method": {"name": "r²SCAN with spin–orbit coupling, in the projected form, by second variation, summed by tetrahedra", "program": "dft", "known_error": "On 20 ferromagnetic metals in our tests, given their measured structures and orders, it had the measured easy direction for 16 and the anisotropy constant within a factor of two for 10, but another order can reverse its sign. r²SCAN has no unique form for spins that can tilt. On 60 random magnets with small cells, in the DFT code but with smearing, older PAW data and coarser k-meshes, the spin–orbit part in its multicollinear form, which we trust less, differed from the projected form's by a median of 21%, and had the other sign for 6. In the projected form, second variation came within 10% of self-consistent runs for 56 of the 58 of those that had both."}, "notes": ["The anisotropy is for 0 K, and includes the dipolar energy. We haven't tested the orbital moments against measurements.", "An element's sites are numbered as they come in the structure.", "The remaining notes are on the crystal's structure and ground state.", "r²SCAN puts the magnetic metals Cr, Fe and Co too low in energy beside many of their compounds, so one that has been made can seem unstable, most of all where that element is among its competing phases.", "r²SCAN can give a metal moments that are too large, or that the real one lacks, and can choose the wrong order."], "structure": {"cell": {"a": 8.404, "b": 3.809, "c": 7.61, "beta": 116.99}, "sites": [["Fe", "2a", 0, 0, 0], ["Rh", "4i", 0.2488, 0, 0.8749], ["Rh", "4i", 0.2504, 0, 0.3744], ["Rh", "4i", 0.4991, 0, 0.7526], ["Al", "2c", 0, 0, 0.5]], "relaxed_in": "r²SCAN", "starting_structure": "a calculated one from the Alexandria database"}, "values": {"anisotropy_constant_MJ_per_m3": 0.41, "anisotropy_energy_meV_per_magnetic_atom": 0.28, "easy_axis": "b", "hard_axis": "[1 0 0.58]", "direction_is_clear_of_the_k_point_error": true, "orbital_moments_μB": {"spins along b": {"Fe": 0.055, "Rh1": 0.009, "Rh2": 0.005, "Rh3": 0.011}, "spins along [−0.08 0 1]": {"Fe": 0.061, "Rh1": 0.012, "Rh2": 0.004, "Rh3": 0.008}}}, "ground_state": {"method": "r²SCAN", "program": "dft", "energy_above_hull_meV_per_atom": 60, "magnetic_order": "antiferromagnetic"}, "notes_on_the_results": {"notes": ["In the calculated order, spins are parallel out to 4.61 Å, and opposed in half of the Fe–Fe pairs at 7.09 Å and in half at 7.61 Å. The real crystal's pattern can be another.", "Spin–orbit coupling is added to the collinear state by second variation. In r²SCAN the spin moments within atomic spheres are Fe ±3.36, Rh1 ±0.22, Rh2 ±0.06, Rh3 ±0.18 μB.", "The easiest direction is b. Spins along [−0.08 0 1] cost 0.278 meV per magnetic atom more, and along [1 0 0.58], the hardest, 0.609. The barrier between the first two is K = 0.41 MJ/m³, to within about 0.04 from the k-points and how they are summed.", "In meV per magnetic atom, the energy along [−0.08 0 1] less that along b is made of +0.182 from spin–orbit coupling in second variation with smearing, +0.028 from removing the smearing and +0.068 from the dipolar fields between the atoms (without a sample's shape). Half the change in each element's spin–orbit energy is Fe −0.118, Rh +0.274, Al +0.000. That splits what two elements cause together equally between them, and would add up to the first part if second order were exact.", "Orbital moments are means over a site's atoms, projected on orthogonalised (Löwdin) atomic orbitals, in second variation, and positive where parallel to the atom's spin.", "The dipolar part is summed over the spin density of the run without spin–orbit coupling. It leaves out each atom's field on itself, taking an atom to be all the points that lie nearest to it.", "In its projected form, r²SCAN sees the spin density only along the direction that is being tested, so a tilt of the spins away from that direction has no exchange field.", "The finest k-mesh has 1,800 points. The directions' energies are summed on it by tetrahedra, which have no smearing but converge more slowly with the k-mesh. The density, the spin and orbital moments and the elements' shares have a Gaussian smearing of 0.1 eV. The PAW data and the cutoff, of 561 eV, are the defaults of the DFT code."]}, "run_times": {"this_property": ["r²SCAN single point (16 atoms, 225 k-points, spin-polarised): 35 s on 8 vCPUs (Intel Xeon).", "NumPy and SciPy, dipolar sum over the spin density: 6 s on 8 vCPUs (Intel Xeon).", "r²SCAN single point with force-theorem magnetic anisotropy, continued from the converged state (16 atoms, 225 k-points, 1,800-point k-mesh for the non-self-consistent bands, spin-polarised): 12 min on 8 vCPUs (Intel Xeon).", "Together these used 1.7 vCPU-hours."]}}